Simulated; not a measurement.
{"formula": "La3Pd2Au", "space_group": "R-3c", "property": "optical response and colour of a metal", "method": {"name": "r²SCAN", "program": "dft", "known_error": "In our tests on 21 metals, its reflectance near 633 nm missed the measured one by 4 percentage points in the median, but by 19 to 28 in copper, TiN and AuAl₂, and in an earlier test by 38 in VN."}, "notes": ["The spectrum is that of independent particles, without local fields or spin–orbit coupling. The free electrons' damping isn't calculated, but taken as 0.1 eV. The transitions between bands are smeared by 0.1 eV, and their lifetimes, which would smooth peaks and dips, are left out.", "A reflectance is a flat surface's at normal incidence, and the colour is that of its mirror reflection in daylight. They and ε are means over polarisations. The film is free-standing and has that mean ε, and the sunlight is AM1.5G. The sphere is far smaller than the wavelength, and a value for a range is a mean over photon energy.", "r²SCAN misplaces the f levels of La, so the transitions from or to them are unreliable.", "The lowest plasmon is taken as the first energy at which ε₁ rises through zero with an ε₂ under 2, or under 5 if that zero is sharp. The strongest peak of energy loss can lie far higher. Over 8 eV ε₁ often grazes zero, so the plasmon can be many eV wide, and another zero could have counted. Its energy hasn't been tested against measurement."], "values": {"unscreened_plasma_energy_of_free_electrons_eV": 2.61, "least_unscreened_plasma_energy_over_polarisations_eV": 2.3, "polarisation_of_plasmon_and_onset": "along c", "lowest_plasmon_eV": 10.93, "interband_onset_eV": null, "reflectance_percent": {"450 nm": 41, "550 nm": 54, "633 nm": 65, "650 nm": 65}, "permittivity_at_633_nm": {"ε1": -9.4, "ε2": 16}, "interband_ε2": {"0.5 eV": 58, "0.75 eV": 39, "1 eV": 33, "1.25 eV": 32, "1.5 eV": 24, "2 eV": 14, "3 eV": 7.1, "5 eV": 5.7}, "plasmonic_quality_−ε1/ε2_at_633_nm": 0.59, "colour_CIELAB": {"L*": 79, "a*": 5, "b*": 14, "C*": 15}, "sunlight_absorbed_by_an_opaque_piece_percent": 42, "daylight_through_a_10_nm_film_percent": 37, "width_of_hyperbolic_range_eV": 0.0, "absorption_of_a_small_sphere_in_water_um2_per_um3": {"400 to 700 nm": 25, "700 to 1350 nm": 5.3}, "mean_interband_ε2_from_800_to_2500_nm": 35}, "structure": {"cell": {"a": 7.707, "c": 19.823}, "sites": [["La", "18e", 0.2986, 0, 0.25], ["Pd", "12c", 0, 0, 0.1468], ["Au", "6b", 0, 0, 0]], "relaxed_in": "r²SCAN", "starting_structure": "a calculated one from the Alexandria database"}, "ground_state": {"method": "r²SCAN", "program": "dft", "energy_above_hull_meV_per_atom": 102, "magnetic_order": "none"}, "notes_on_the_results": {"notes": ["The free electrons' plasma energy is 2.61 eV (2.3 across c and 3.1 along c). The plasmon is given for light polarised along c, where the crystal conducts best. That polarisation's ε₁ first rises through zero at 3.60 eV, but with an ε₂ of 6.5 that is too damped to count as a plasmon. The lowest zero that is sharp, or has little loss, is the plasmon at 10.93 eV.", "Up to 8 eV, the mean ε₂ of the transitions between bands has local peaks of 10 at 3.8 eV and 7.8 at 5.6 eV. For light polarised along c, the ε₂ of the transitions between bands is already over 1 at 0.3 eV, the lowest energy that is looked at, so no onset is given. A clear window, in which it stays under 1 just above the plasmon, is looked for only where the plasmon lies under 5 eV.", "At 633 nm, depending on the polarisation, it reflects 64% across c and 67% along c, a contrast of 3 points.", "The absorption of a small sphere of it in water has no strong, clear peak between 0.5 and 5 eV, but rises to 70 μm² per μm³ by 5 eV. The sphere's plasmon needs ε₁ near −3.5 and a small ε₂.", "From 2.49 eV to 3.60 eV, ε₁ is negative for one polarisation and positive for another, and that is the widest of several such stretches. But to count as hyperbolic it has to be larger in size than ε₂ in both, and no such range is 0.05 eV wide. Within that stretch it comes nearest at 3.18 eV, where ε is 3.1 + 6.4i across c and −3.1 + 6.5i along c."]}, "run_times": {"this_property": ["r²SCAN single point with independent-particle optics (12 atoms, 6×6×6 k-mesh, 274 bands, k·p interpolation between the k-points): 8.5 min on 4 vCPUs (Intel Xeon)."]}}